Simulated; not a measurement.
{"formula": "V2Ni8Pd", "space_group": "P-1", "property": "orbital make-up of the electronic states", "method": {"name": "r²SCAN, with Löwdin's projections of the states", "program": "our DFT code", "known_error": "In our tests on 61 crystals, our DFT code and VASP agreed within 0.05 eV on a centre and 1 point on a share nine times in ten, but another choice of orbitals often changes a share by 10 to 60% of itself, and typically moves a centre by 0.1 eV, or by 0.3 for an early metal's d and 0.7 for a metal's p."}, "notes": ["Our DFT code projects the states on free atoms' orbitals, made orthogonal by Löwdin's method, and our own script averages over energy, so counts and shares are approximate.", "A shell's centre is the mean energy of the middle 80% of its filled states, over all its element's atoms, and its marks are the means around their 10% and 90% points. Its count includes its share of the bonds, so a formally empty shell has one too.", "Energies are from the Fermi level, and states are counted down to −12 eV, or −17 for V 3d. A shell may have gaps between its marks, so its centre is a mean and needn't be a level. Weight in a distant band can pull a mark far out, and the centre too.", "Densities of states are of both spins, and are converged to about 5%, except beside narrow peaks and in dips. Those at the Fermi level are averaged over about 0.1 eV, so beside a steep edge they take in its tail.", "The rest of the states lies in shells that aren't named, such as most elements' outer s, or in no orbital, as between the atoms. Most metals' empty p shells aren't projected on, so their neighbours' counts and shares take in part of that weight."], "structure": {"cell": {"a": 4.327, "b": 5.641, "c": 5.654, "alpha": 107.36, "beta": 105.23, "gamma": 98.19}, "sites": [["V", "2i", 0.1071, 0.7973, 0.3658], ["Ni", "2i", 0.192, 0.6316, 0.7267], ["Ni", "2i", 0.2751, 0.4599, 0.094], ["Ni", "2i", 0.3558, 0.2709, 0.4553], ["Ni", "2i", 0.4462, 0.0906, 0.8045], ["Pd", "1a", 0, 0, 0]], "relaxed_in": "r²SCAN", "starting_structure": "a calculated one from the Alexandria database"}, "values": {"filled_shells": {"V 3d": {"electrons_per_atom": 3.9, "centre_eV": -2.55, "lower_mark_eV": -4.7, "upper_mark_eV": -0.5}, "Ni 3d": {"electrons_per_atom": 8.8, "centre_eV": -2.06, "lower_mark_eV": -4.0, "upper_mark_eV": -0.6}, "Pd 4d": {"electrons_per_atom": 9.3, "centre_eV": -3.92, "lower_mark_eV": -5.3, "upper_mark_eV": -1.1}}, "states_at_the_fermi_level_per_eV_per_atom": 0.84, "mean_states_per_eV_per_atom_in_ranges_from_the_fermi_level": {"−1.5 to 0 eV": 1.78, "−0.3 to 0 eV": 1.11, "0 to 0.3 eV": 0.83, "0 to 1.5 eV": 0.99}, "shares_at_the_fermi_level_percent": {"Ni 3d": 65, "V 3d": 20, "Pd 4d": 5, "the rest": 10}, "states_at_the_fermi_level_per_eV_per_atom_of_its_element": {"V 3d": 0.92, "Ni 3d": 0.75, "Pd 4d": 0.49}}, "ground_state": {"method": "r²SCAN", "program": "our DFT code", "energy_above_hull_meV_per_atom": 77, "magnetic_order": "none"}, "notes_on_the_results": {"notes": ["Within 1.5 eV of the Fermi level the density of states, per eV and atom and averaged over about 0.1 eV, is highest (2.24) at −1.25 eV. Within 1.5 eV of the Fermi level it is lowest (0.79) at +1.00 eV."]}, "run_times": {"this_property": ["Our DFT code, r²SCAN single point with density of states (11 atoms, 441 k-points, 2,704-point k-mesh for the density of states): 81 s on 16 vCPUs (AMD EPYC)."]}}